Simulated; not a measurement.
{"material": "TaN on AlP(110)", "family": "semiconductors under one contact", "design": {"semiconductor": "AlP", "face": "(110)", "contact": "TaN"}, "name": "TaN on AlP(110)", "semiconductor": "AlP", "semiconductor_face": "(110)", "contact": "TaN", "contact_structure": "rock salt", "contact_space_group": "Fm-3m", "spin": "none, so any magnetic order is left out", "terminating_element": null, "segregated_element": null, "method": "Periodic cells of alternating semiconductor and contact, each with two interfaces and its own orientation of the contact, which takes the strain. The learned potential PET-MAD chose each cell's endings and arrangement. Our DFT code then relaxed all but the semiconductor's middle in r²SCAN (PAW, 480 eV). A barrier joins r²SCAN's Fermi level to the bulk's HSE06 band edges through the electrostatic potential in that middle, with spin–orbit coupling in the valence edge. It and the interface energy are means of the cell's two interfaces. The interface energy is against the bulk semiconductor and a bulk supercell of the strained contact that is free to distort, at the chemical potentials given, which are in the middle of any range that is left free, and against the pure element for any added atoms. That supercell has the area in which the cell was searched, and is at least 8 Å thick. The interface energy with no reservoir has each cell at the potentials that favour it least, of those that the two crystals allow. A relaxation has settled once its forces are under 0.12 eV/Å and the next step promises under 0.03 eV, or once they are under 0.35 eV/Å and two steps have gained under 0.03 eV.", "check_against_measurements": {"summary": "The calculated electron barriers were compared with 84 published values, for cleanly laid metals and a few silicides on 16 semiconductors, and their difference between two semiconductors under one contact was 0.42 eV off (root mean square), or 0.38 eV without two partly finished cases. Diamond, SiC, GaN and ZnO were then set aside, as their barriers had been 0.6 to 1.2 eV off in separate checks of changing the contact, and on the other eleven it was 0.30 eV off, against 0.58 eV for predicting none, with barriers that were 0.16 eV too low on average, and nearly 0.4 eV on ZnS, ZnTe and CdTe. The difference between two contacts on one III–V crystal was worse than predicting none, and so was that between two nitrides or other such compounds on Si or Ge. On Ge, counting a later comparison, six of the seven contacts that were calculated under 0.35 eV measure 0.49 to 0.60. The ordered alloys, InAs, GaSb, AlSb, AlP, BP, BAs, BeTe, CdSe, the polar faces of CdS, compound contacts on any of these but Si and Ge, hole barriers, interface energies and the effect of changing the face are unchecked.", "properties": {"electron barrier": {"bar": "missed, with an error in a change of 0.42 eV, against a bar of 0.40 and 1.50 for predicting no change, once two partly finished cases are counted", "least_change_taken_as_resolved": "0.45 eV"}}, "failed": {"a barrier's change between two contacts on one III–V crystal": "an error in a change of 0.22 eV, against a bar of 0.40 and 0.17 for predicting no change", "a barrier's change between two nitrides or other such compounds on Si or Ge": "an error in a change of 0.36 eV, against a bar of 0.40 and 0.26 for predicting no change"}}, "notes": ["every interface is clean and at 0 K; the search lets the outer 3 to 4 Å of each crystal mix, which for a reactive metal can take up most or all of the contact, as that may be only 11 Å thick", "the search is short and can miss the lowest arrangement, and the barriers have no image lowering or band bending", "the k-mesh is shifted to leave out the zone's centre, so states at a band's very edge aren't sampled; a negative barrier means that the Fermi level lies in the band, and its size is rough", "VASP supplied the band edges' small steps from the k-mesh to the true extrema, and the spin–orbit shift"], "caution": "Some of these results are doubtful; see the notes after them.", "electron_barrier_eV": 0.54, "hole_barrier_eV": 1.71, "hse06_band_gap_eV": 2.26, "interface_energy_J_per_m2": 0.54, "interface_energy_with_no_reservoir_J_per_m2": 1.54, "values_are": "means over the cells", "cells_without_a_result": 0, "barrier_standard_error_eV": 0.42, "barrier_standard_error_is": "from these cells' scatter", "chemical_potentials_against_the_elements_eV": {"Al": -0.75, "P": -0.75, "Ta": -0.96, "N": -0.96}, "cells": [{"contact_face": "(110)", "contact_strains_percent": [1.6, 1.6], "area_angstrom2": 42.3, "formula": "Al29N27P27Ta22", "electron_barrier_eV": 0.97, "hole_barrier_eV": 1.29, "interface_energy_J_per_m2": 0.34, "rough_electron_barriers_at_the_semiconductors_upper_and_lower_faces_from_the_field_in_its_middle_eV": [0.63, 1.3], "k_mesh": [6, 4, 1], "largest_force_eV_per_angstrom": 0.1, "relaxation_settled": true, "thickest_mixed_layer_angstrom": 1.7, "contact_atoms": 49, "contact_atoms_over_3.6_angstrom_from_the_semiconductors": 27, "structure_from_the_learned_potential": {"lattice_angstrom": [[0.0, 5.472, 0.0], [-7.738, 0.0, 0.0], [-2.236, -2.358, 39.604]], "species": ["Ta", "Ta", "N", "N", "N", "Ta", "N", "Ta", "N", "Ta", "Ta", "N", "N", "N", "Al", "Ta", "P", "Al", "N", "P", "Al", "Al", "P", "Al", "P", "P", "Al", "Al", "Al", "P", "P", "Al", "P", "Al", "P", "Al", "P", "Al", "P", "Al", "P", "Al", "P", "Al", "P", "Al", "P", "Al", "P", "Al", "P", "Al", "P", "Al", "P", "Al", "P", "Al", "P", "P", "P", "Al", "Al", "Al", "P", "Al", "P", "Al", "P", "P", "Al", "Al", "N", "N", "N", "Ta", "Ta", "N", "N", "Ta", "N", "N", "N", "N", "Ta", "Ta", "Ta", "N", "N", "N", "Ta", "Ta", "Ta", "N", "N", "N", "Ta", "Ta", "Ta", "N", "N", "N", "Ta", "Ta", "Ta"], "cartesian_positions_angstrom": [[-5.759, 1.224, -17.514], [-0.507, 4.929, -17.431], [-1.823, 1.258, -17.501], [-4.288, 4.984, -17.439], [-7.089, 2.997, -17.489], [-3.031, 3.132, -17.264], [-4.568, 2.238, -15.995], [-5.713, 4.206, -15.929], [-1.881, 4.132, -15.806], [-0.718, 2.263, -15.839], [-3.122, 0.517, -15.826], [-7.038, 0.545, -15.772], [-6.964, 3.181, -14.684], [-4.539, 5.096, -14.677], [-5.786, 1.687, -14.577], [-0.493, 4.838, -14.49], [-1.905, 1.34, -13.681], [-4.144, 0.225, -12.992], [-5.394, 1.498, -12.862], [-7.702, 4.162, -11.879], [-1.855, 2.765, -11.654], [-5.78, 2.701, -11.592], [-3.815, 4.07, -11.426], [0.011, 5.45, -9.814], [-1.902, 1.379, -9.722], [-5.819, 1.377, -9.622], [-3.859, 5.508, -9.576], [-1.909, 2.744, -7.764], [-5.82, 2.74, -7.716], [0.003, 4.128, -7.804], [-3.86, 4.094, -7.689], [-3.862, 0.012, -5.788], [-5.807, 1.365, -5.788], [-0.001, -0.007, -5.829], [-1.924, 1.376, -5.818], [-1.935, 2.736, -3.869], [-3.869, 4.104, -3.869], [-5.804, 2.736, -3.869], [0.0, 4.104, -3.869], [0.0, 0.0, -1.935], [-1.935, 1.368, -1.935], [-3.869, 0.0, -1.935], [-5.804, 1.368, -1.935], [-5.804, 2.736, 0.0], [0.0, 4.104, 0.0], [-1.935, 2.736, 0.0], [-3.869, 4.104, 0.0], [-3.869, 0.0, 1.935], [-5.804, 1.368, 1.935], [0.0, 0.0, 1.935], [-1.935, 1.368, 1.935], [-1.935, 2.736, 3.869], [-3.869, 4.104, 3.869], [-5.804, 2.736, 3.869], [0.0, 4.104, 3.869], [-0.001, -0.0, 5.791], [-1.943, 1.359, 5.808], [-3.876, -0.003, 5.807], [-5.802, 1.368, 5.812], [-0.012, 4.076, 7.703], [-3.871, 4.115, 7.77], [-1.956, 2.737, 7.728], [-5.795, 2.728, 7.747], [-0.054, 5.479, 9.586], [-5.804, 1.276, 9.658], [-3.819, 5.438, 9.738], [-1.942, 1.433, 9.706], [-6.016, 2.737, 11.463], [-7.706, 4.311, 11.577], [-3.903, 3.89, 11.651], [-1.824, 2.598, 11.796], [-6.133, 0.172, 13.015], [-1.734, 1.199, 13.073], [-4.396, 4.703, 13.128], [-6.402, 2.053, 13.18], [-2.768, 5.624, 14.268], [-0.368, 1.939, 14.54], [-1.624, 3.615, 14.643], [-4.089, 1.651, 14.749], [-5.424, 3.285, 14.644], [-6.599, 5.202, 14.744], [-1.487, 0.699, 15.936], [-4.057, 4.35, 16.1], [-6.644, 2.445, 16.138], [-0.199, 4.301, 16.026], [-2.777, 2.56, 16.156], [-5.316, 0.623, 16.219], [-4.244, 1.822, 17.685], [-1.571, 3.711, 17.68], [-6.85, 5.445, 17.638], [-2.871, 5.482, 17.608], [-0.373, 1.792, 17.531], [-5.52, 3.606, 17.618], [-4.041, 4.315, 19.063], [-1.417, 0.723, 19.176], [-6.688, 2.459, 19.131], [-2.776, 2.518, 19.082], [-0.148, 4.377, 19.197], [-5.385, 0.667, 19.142], [-4.216, 1.854, 20.654], [-1.702, 3.646, 20.568], [-6.745, 5.54, 20.759], [-2.963, 5.47, 20.588], [-0.326, 1.841, 20.727], [-5.487, 3.655, 20.613]]}, "structure_relaxed_in_r2scan": {"lattice_angstrom": [[0.0, 5.472, 0.0], [-7.738, 0.0, 0.0], [-2.322, -2.296, 39.646]], "species": ["Ta", "Ta", "N", "N", "N", "Ta", "N", "Ta", "N", "Ta", "Ta", "N", "N", "N", "Al", "Ta", "P", "Al", "N", "P", "Al", "Al", "P", "Al", "P", "P", "Al", "Al", "Al", "P", "P", "Al", "P", "Al", "P", "Al", "P", "Al", "P", "Al", "P", "Al", "P", "Al", "P", "Al", "P", "Al", "P", "Al", "P", "Al", "P", "Al", "P", "Al", "P", "Al", "P", "P", "P", "Al", "Al", "Al", "P", "Al", "P", "Al", "P", "P", "Al", "Al", "N", "N", "N", "Ta", "Ta", "N", "N", "Ta", "N", "N", "N", "N", "Ta", "Ta", "Ta", "N", "N", "N", "Ta", "Ta", "Ta", "N", "N", "N", "Ta", "Ta", "Ta", "N", "N", "N", "Ta", "Ta", "Ta"], "cartesian_positions_angstrom": [[-5.831, 1.222, -17.484], [-0.441, 4.936, -17.493], [-1.707, 1.271, -17.565], [-4.304, 4.909, -17.487], [-7.065, 3.062, -17.53], [-3.061, 3.047, -17.238], [-4.607, 2.245, -15.956], [-5.64, 4.21, -15.892], [-1.821, 4.133, -15.894], [-0.776, 2.215, -15.833], [-3.131, 0.557, -15.93], [-7.0, 0.524, -15.786], [-7.002, 3.202, -14.729], [-4.491, 5.024, -14.658], [-5.827, 1.743, -14.551], [-0.501, 4.89, -14.525], [-1.926, 1.364, -13.701], [-4.123, 0.22, -13.003], [-5.41, 1.458, -12.868], [-7.722, 4.153, -11.9], [-1.872, 2.76, -11.637], [-5.797, 2.685, -11.612], [-3.833, 4.058, -11.428], [-0.009, 5.432, -9.828], [-1.917, 1.367, -9.713], [-5.841, 1.367, -9.632], [-3.876, 5.502, -9.583], [-1.917, 2.738, -7.764], [-5.83, 2.734, -7.723], [-0.006, 4.124, -7.807], [-3.872, 4.088, -7.695], [-3.868, 0.007, -5.794], [-5.813, 1.365, -5.789], [-0.006, -0.009, -5.835], [-1.93, 1.374, -5.813], [-1.935, 2.736, -3.869], [-3.869, 4.104, -3.869], [-5.804, 2.736, -3.869], [0.0, 4.104, -3.869], [0.0, 0.0, -1.935], [-1.935, 1.368, -1.935], [-3.869, 0.0, -1.935], [-5.804, 1.368, -1.935], [-5.804, 2.736, 0.0], [0.0, 4.104, 0.0], [-1.935, 2.736, 0.0], [-3.869, 4.104, 0.0], [-3.869, 0.0, 1.935], [-5.804, 1.368, 1.935], [0.0, 0.0, 1.935], [-1.935, 1.368, 1.935], [-1.935, 2.736, 3.869], [-3.869, 4.104, 3.869], [-5.804, 2.736, 3.869], [0.0, 4.104, 3.869], [0.002, -0.006, 5.797], [-1.938, 1.36, 5.811], [-3.873, -0.005, 5.808], [-5.802, 1.37, 5.815], [-0.007, 4.077, 7.716], [-3.866, 4.112, 7.767], [-1.95, 2.732, 7.739], [-5.789, 2.725, 7.759], [-0.049, 5.485, 9.6], [-5.794, 1.28, 9.67], [-3.81, 5.425, 9.742], [-1.941, 1.433, 9.718], [-6.015, 2.747, 11.483], [-7.702, 4.317, 11.592], [-3.898, 3.892, 11.652], [-1.83, 2.604, 11.815], [-6.118, 0.176, 13.027], [-1.738, 1.212, 13.092], [-4.376, 4.757, 13.113], [-6.429, 2.04, 13.172], [-2.805, 5.643, 14.309], [-0.36, 1.963, 14.492], [-1.564, 3.597, 14.668], [-4.086, 1.661, 14.707], [-5.347, 3.323, 14.701], [-6.581, 5.193, 14.74], [-1.385, 0.728, 15.906], [-3.982, 4.398, 16.012], [-6.636, 2.386, 16.059], [-0.137, 4.292, 16.072], [-2.767, 2.512, 16.175], [-5.307, 0.637, 16.261], [-4.267, 1.836, 17.707], [-1.616, 3.699, 17.693], [-6.821, 5.458, 17.694], [-2.838, 5.519, 17.529], [-0.342, 1.856, 17.496], [-5.502, 3.616, 17.485], [-4.103, 4.363, 19.042], [-1.401, 0.792, 19.104], [-6.642, 2.554, 19.096], [-2.9, 2.492, 19.179], [-0.172, 4.393, 19.236], [-5.416, 0.708, 19.26], [-4.302, 1.878, 20.776], [-1.757, 3.723, 20.536], [-6.867, 5.575, 20.796], [-2.944, 5.574, 20.463], [-0.353, 1.96, 20.659], [-5.52, 3.744, 20.643]]}}, {"contact_face": "(111)", "contact_strains_percent": [1.6, -0.4], "area_angstrom2": 84.7, "formula": "Al56N58P55Ta50", "electron_barrier_eV": 0.12, "hole_barrier_eV": 2.14, "interface_energy_J_per_m2": 0.74, "k_mesh": [6, 2, 1], "largest_force_eV_per_angstrom": 0.129, "relaxation_settled": true, "thickest_mixed_layer_angstrom": 0.0, "contact_atoms": 108, "contact_atoms_over_3.6_angstrom_from_the_semiconductors": 67, "structure_from_the_learned_potential": {"lattice_angstrom": [[0.0, 5.472, 0.0], [-15.477, 0.0, 0.0], [3.039, 0.942, 40.393]], "species": ["N", "N", "N", "N", "N", "N", "N", "N", "N", "N", "Ta", "Ta", "Ta", "Ta", "Ta", "Ta", "Ta", "Ta", "Ta", "Ta", "N", "N", "N", "N", "N", "N", "N", "N", "N", "N", "Al", "Al", "Al", "Al", "P", "P", "P", "P", "P", "Al", "Al", "P", "P", "Al", "Al", "Al", "Al", "Al", "Al", "P", "P", "P", "P", "Al", "P", "Al", "P", "Al", "P", "Al", "P", "Al", "P", "Al", "P", "Al", "P", "Al", "P", "Al", "P", "Al", "P", "Al", "P", "Al", "P", "Al", "P", "Al", "P", "Al", "P", "Al", "P", "Al", "P", "Al", "P", "Al", "P", "Al", "P", "Al", "P", "Al", "P", "Al", "P", "Al", "P", "Al", "P", "Al", "P", "Al", "P", "Al", "P", "P", "P", "P", "Al", "Al", "P", "Al", "Al", "Al", "Al", "Al", "P", "P", "Al", "P", "P", "P", "Al", "Al", "P", "P", "P", "Al", "Al", "P", "Al", "P", "Al", "Al", "Al", "P", "P", "N", "N", "N", "N", "N", "N", "N", "N", "Ta", "Ta", "Ta", "Ta", "Ta", "Ta", "Ta", "Ta", "Ta", "Ta", "N", "N", "N", "N", "N", "N", "N", "N", "N", "N", "Ta", "Ta", "Ta", "Ta", "Ta", "Ta", "Ta", "Ta", "Ta", "Ta", "N", "N", "N", "N", "N", "N", "N", "N", "N", "N", "Ta", "Ta", "Ta", "Ta", "Ta", "Ta", "Ta", "Ta", "Ta", "Ta", "N", "N", "N", "N", "N", "N", "N", "N", "N", "N", "Ta", "Ta", "Ta", "Ta", "Ta", "Ta", "Ta", "Ta", "Ta", "Ta"], "cartesian_positions_angstrom": [[-10.778, 5.457, -15.594], [-4.684, 5.457, -15.57], [-3.044, 2.453, -15.548], [-12.371, 2.468, -15.545], [-9.238, 2.377, -15.527], [-6.212, 2.379, -15.51], [-13.939, 5.531, -15.533], [-1.492, 5.499, -15.576], [-0.013, 2.541, -15.415], [-7.716, 5.393, -15.575], [-4.638, 3.478, -14.478], [-10.805, 3.492, -14.484], [-1.587, 3.59, -14.355], [-13.876, 3.582, -14.36], [-12.306, 0.69, -14.161], [-3.131, 0.689, -14.166], [-7.727, 3.413, -14.34], [0.013, 0.743, -14.121], [-6.24, 0.515, -14.068], [-9.208, 0.517, -14.087], [-4.718, 1.634, -13.2], [-10.727, 1.641, -13.208], [-1.594, 1.714, -13.148], [-13.862, 1.714, -13.151], [-7.728, 1.574, -13.173], [0.009, 4.446, -13.081], [-6.175, 4.164, -13.086], [-9.275, 4.164, -13.087], [-3.174, 4.408, -13.085], [-12.272, 4.411, -13.095], [-5.535, 2.765, -11.934], [-9.92, 2.766, -11.938], [-1.779, 2.444, -11.45], [-13.679, 2.443, -11.454], [0.01, 3.955, -11.402], [-3.559, 3.968, -11.429], [-11.898, 3.967, -11.436], [-5.786, 1.456, -9.878], [-9.678, 1.456, -9.88], [-11.622, 5.502, -9.68], [-3.843, 5.503, -9.676], [-1.888, 1.266, -9.488], [-13.576, 1.267, -9.491], [0.006, 5.387, -9.534], [-7.734, 0.352, -9.347], [-5.772, 2.735, -7.816], [-9.692, 2.733, -7.816], [-13.52, 2.733, -7.657], [-1.945, 2.734, -7.655], [-3.883, 4.113, -7.762], [-11.58, 4.112, -7.764], [-7.732, 4.096, -7.798], [0.007, 4.034, -7.643], [-11.58, -0.004, -5.79], [-13.514, 1.345, -5.775], [-7.735, -0.0, -5.79], [-9.653, 1.381, -5.864], [-3.891, -0.004, -5.789], [-5.817, 1.383, -5.864], [0.004, 0.011, -5.764], [-1.955, 1.344, -5.774], [-9.673, 2.736, -3.869], [-11.608, 4.104, -3.869], [-5.804, 2.736, -3.869], [-7.738, 4.104, -3.869], [-1.935, 2.736, -3.869], [-3.869, 4.104, -3.869], [-13.542, 2.736, -3.869], [0.0, 4.104, -3.869], [-7.738, 0.0, -1.935], [-9.673, 1.368, -1.935], [-3.869, 0.0, -1.935], [-5.804, 1.368, -1.935], [0.0, 0.0, -1.935], [-1.935, 1.368, -1.935], [-11.608, 0.0, -1.935], [-13.542, 1.368, -1.935], [-5.804, 2.736, 0.0], [-7.738, 4.104, 0.0], [-1.935, 2.736, 0.0], [-3.869, 4.104, 0.0], [-13.542, 2.736, 0.0], [0.0, 4.104, 0.0], [-9.673, 2.736, 0.0], [-11.608, 4.104, 0.0], [-3.869, 0.0, 1.935], [-5.804, 1.368, 1.935], [0.0, 0.0, 1.935], [-1.935, 1.368, 1.935], [-11.608, 0.0, 1.935], [-13.542, 1.368, 1.935], [-7.738, 0.0, 1.935], [-9.673, 1.368, 1.935], [-1.935, 2.736, 3.869], [-3.869, 4.104, 3.869], [-13.542, 2.736, 3.869], [0.0, 4.104, 3.869], [-9.673, 2.736, 3.869], [-11.608, 4.104, 3.869], [-5.804, 2.736, 3.869], [-7.738, 4.104, 3.869], [-0.003, -0.026, 5.838], [-1.914, 1.372, 5.851], [-11.642, 0.001, 5.788], [-13.568, 1.372, 5.852], [-7.742, 0.022, 5.75], [-9.694, 1.354, 5.784], [-3.842, 0.001, 5.787], [-5.789, 1.354, 5.783], [-7.744, 4.109, 7.646], [-3.838, 4.078, 7.71], [-11.65, 4.079, 7.713], [-5.796, 2.764, 7.658], [-9.694, 2.764, 7.66], [-15.482, 4.101, 7.849], [-1.912, 2.698, 7.822], [-13.576, 2.698, 7.824], [-7.747, 5.566, 9.476], [-3.865, 5.47, 9.588], [-11.63, 5.472, 9.592], [-5.778, 1.381, 9.58], [-9.716, 1.382, 9.581], [-0.009, 5.391, 9.85], [-1.94, 1.315, 9.826], [-13.556, 1.316, 9.829], [-7.749, 4.123, 11.297], [-5.818, 2.852, 11.404], [-9.684, 2.857, 11.403], [-3.861, 4.156, 11.54], [-11.64, 4.158, 11.545], [-0.012, 3.802, 11.764], [-2.099, 2.617, 11.828], [-13.402, 2.619, 11.833], [-6.047, 1.436, 13.241], [-7.749, 5.342, 13.217], [-9.449, 1.437, 13.235], [-4.215, 5.483, 13.416], [-11.285, 5.488, 13.42], [-0.01, 3.834, 14.047], [-12.55, 1.934, 14.113], [-2.935, 1.925, 14.105], [-6.173, 1.938, 14.907], [-9.316, 1.937, 14.9], [-0.009, 2.127, 14.976], [-7.749, 4.664, 14.929], [-14.103, 4.653, 15.014], [-1.399, 4.647, 15.018], [-4.629, 4.671, 15.015], [-10.857, 4.68, 15.016], [-4.524, 2.852, 15.905], [-10.964, 2.86, 15.894], [-2.97, 5.598, 16.024], [-12.522, 5.605, 16.052], [-15.485, 0.368, 16.027], [-7.75, 2.922, 15.972], [-13.848, 2.842, 16.083], [-1.652, 2.83, 16.086], [-9.283, 5.564, 16.164], [-6.204, 5.571, 16.164], [-9.374, 3.656, 17.342], [-6.126, 3.625, 17.297], [-10.868, 1.105, 17.212], [-4.576, 1.091, 17.224], [-12.352, 3.764, 17.388], [-3.136, 3.79, 17.42], [-1.549, 1.145, 17.362], [-13.984, 1.16, 17.366], [-7.771, 1.166, 17.307], [-0.021, 3.697, 17.45], [-15.509, 1.869, 18.718], [-13.928, 4.79, 18.499], [-3.138, 1.85, 18.639], [-1.544, 4.819, 18.545], [-6.151, 1.799, 18.559], [-4.722, 4.781, 18.493], [-9.358, 1.832, 18.619], [-7.718, 4.712, 18.399], [-12.35, 1.823, 18.58], [-10.85, 4.8, 18.507], [-13.88, 2.946, 19.726], [-12.422, 5.456, 19.957], [-1.59, 2.981, 19.784], [0.033, 5.379, 19.94], [-4.712, 2.973, 19.76], [-3.149, 5.399, 19.926], [-7.714, 2.89, 19.668], [-6.285, 5.436, 19.945], [-10.9, 2.978, 19.78], [-9.236, 5.366, 19.873], [-1.555, 1.024, 20.99], [-15.454, 3.541, 21.178], [-4.672, 1.055, 20.991], [-3.139, 3.547, 21.182], [-7.82, 1.066, 21.035], [-6.268, 3.571, 21.189], [-10.798, 1.034, 20.973], [-9.258, 3.529, 21.126], [-13.98, 1.085, 21.053], [-12.44, 3.594, 21.219], [-0.057, 1.672, 22.48], [-13.976, 4.724, 22.318], [-3.106, 1.612, 22.422], [-1.536, 4.653, 22.26], [-6.222, 1.62, 22.418], [-4.687, 4.669, 22.251], [-9.385, 1.705, 22.488], [-7.84, 4.704, 22.3], [-12.353, 1.643, 22.399], [-10.813, 4.656, 22.24], [-3.131, 5.267, 23.703], [-1.614, 2.765, 23.552], [-6.224, 5.269, 23.7], [-4.674, 2.732, 23.489], [-9.373, 5.361, 23.758], [-7.752, 2.755, 23.517], [-12.378, 5.335, 23.734], [-10.932, 2.817, 23.59], [-15.51, 5.351, 23.762], [-13.91, 2.778, 23.538]]}, "structure_relaxed_in_r2scan": {"lattice_angstrom": [[0.0, 5.472, 0.0], [-15.477, 0.0, 0.0], [3.059, 0.799, 40.418]], "species": ["N", "N", "N", "N", "N", "N", "N", "N", "N", "N", "Ta", "Ta", "Ta", "Ta", "Ta", "Ta", "Ta", "Ta", "Ta", "Ta", "N", "N", "N", "N", "N", "N", "N", "N", "N", "N", "Al", "Al", "Al", "Al", "P", "P", "P", "P", "P", "Al", "Al", "P", "P", "Al", "Al", "Al", "Al", "Al", "Al", "P", "P", "P", "P", "Al", "P", "Al", "P", "Al", "P", "Al", "P", "Al", "P", "Al", "P", "Al", "P", "Al", "P", "Al", "P", "Al", "P", "Al", "P", "Al", "P", "Al", "P", "Al", "P", "Al", "P", "Al", "P", "Al", "P", "Al", "P", "Al", "P", "Al", "P", "Al", "P", "Al", "P", "Al", "P", "Al", "P", "Al", "P", "Al", "P", "Al", "P", "Al", "P", "P", "P", "P", "Al", "Al", "P", "Al", "Al", "Al", "Al", "Al", "P", "P", "Al", "P", "P", "P", "Al", "Al", "P", "P", "P", "Al", "Al", "P", "Al", "P", "Al", "Al", "Al", "P", "P", "N", "N", "N", "N", "N", "N", "N", "N", "Ta", "Ta", "Ta", "Ta", "Ta", "Ta", "Ta", "Ta", "Ta", "Ta", "N", "N", "N", "N", "N", "N", "N", "N", "N", "N", "Ta", "Ta", "Ta", "Ta", "Ta", "Ta", "Ta", "Ta", "Ta", "Ta", "N", "N", "N", "N", "N", "N", "N", "N", "N", "N", "Ta", "Ta", "Ta", "Ta", "Ta", "Ta", "Ta", "Ta", "Ta", "Ta", "N", "N", "N", "N", "N", "N", "N", "N", "N", "N", "Ta", "Ta", "Ta", "Ta", "Ta", "Ta", "Ta", "Ta", "Ta", "Ta"], "cartesian_positions_angstrom": [[-10.744, 5.544, -15.54], [-4.602, 5.498, -15.518], [-3.028, 2.326, -15.389], [-12.403, 2.508, -15.488], [-9.203, 2.457, -15.482], [-6.184, 2.491, -15.558], [-13.798, 5.62, -15.543], [-1.56, 5.503, -15.462], [0.054, 2.56, -15.446], [-7.759, 5.559, -15.625], [-4.576, 3.524, -14.465], [-10.792, 3.545, -14.512], [-1.592, 3.548, -14.368], [-13.85, 3.689, -14.332], [-12.323, 0.786, -14.087], [-3.176, 0.823, -13.934], [-7.716, 3.62, -14.375], [0.114, 0.718, -14.21], [-6.268, 0.524, -14.171], [-9.091, 0.6, -14.063], [-4.734, 1.68, -13.144], [-10.694, 1.721, -13.223], [-1.59, 1.724, -13.074], [-13.823, 1.768, -13.097], [-7.645, 1.777, -12.999], [0.004, 4.461, -13.088], [-6.15, 4.238, -13.111], [-9.264, 4.271, -13.089], [-3.159, 4.405, -13.085], [-12.226, 4.479, -13.086], [-5.964, 2.634, -12.092], [-9.736, 2.757, -11.998], [-1.81, 2.508, -11.397], [-13.65, 2.516, -11.42], [0.002, 3.98, -11.413], [-3.694, 3.887, -11.457], [-11.799, 3.95, -11.459], [-5.8, 1.471, -9.876], [-9.666, 1.48, -9.861], [-11.598, 5.509, -9.717], [-3.868, 5.481, -9.746], [-1.915, 1.261, -9.47], [-13.559, 1.276, -9.483], [0.002, 5.42, -9.558], [-7.729, 0.311, -9.397], [-5.788, 2.727, -7.83], [-9.688, 2.735, -7.816], [-13.517, 2.748, -7.671], [-1.964, 2.746, -7.672], [-3.899, 4.121, -7.775], [-11.581, 4.124, -7.77], [-7.739, 4.099, -7.785], [-0.0, 4.045, -7.66], [-11.581, -0.005, -5.809], [-13.52, 1.353, -5.772], [-7.736, -0.001, -5.811], [-9.658, 1.386, -5.846], [-3.899, -0.008, -5.815], [-5.819, 1.388, -5.85], [-0.002, 0.013, -5.788], [-1.959, 1.352, -5.771], [-9.673, 2.736, -3.869], [-11.608, 4.104, -3.869], [-5.804, 2.736, -3.869], [-7.738, 4.104, -3.869], [-1.935, 2.736, -3.869], [-3.869, 4.104, -3.869], [-13.542, 2.736, -3.869], [0.0, 4.104, -3.869], [-7.738, 0.0, -1.935], [-9.673, 1.368, -1.935], [-3.869, 0.0, -1.935], [-5.804, 1.368, -1.935], [0.0, 0.0, -1.935], [-1.935, 1.368, -1.935], [-11.608, 0.0, -1.935], [-13.542, 1.368, -1.935], [-5.804, 2.736, 0.0], [-7.738, 4.104, 0.0], [-1.935, 2.736, 0.0], [-3.869, 4.104, 0.0], [-13.542, 2.736, 0.0], [0.0, 4.104, 0.0], [-9.673, 2.736, 0.0], [-11.608, 4.104, 0.0], [-3.869, 0.0, 1.935], [-5.804, 1.368, 1.935], [0.0, 0.0, 1.935], [-1.935, 1.368, 1.935], [-11.608, 0.0, 1.935], [-13.542, 1.368, 1.935], [-7.738, 0.0, 1.935], [-9.673, 1.368, 1.935], [-1.935, 2.736, 3.869], [-3.869, 4.104, 3.869], [-13.542, 2.736, 3.869], [0.0, 4.104, 3.869], [-9.673, 2.736, 3.869], [-11.608, 4.104, 3.869], [-5.804, 2.736, 3.869], [-7.738, 4.104, 3.869], [-0.0, -0.029, 5.86], [-1.908, 1.381, 5.843], [-11.643, 0.002, 5.802], [-13.568, 1.381, 5.844], [-7.738, 0.027, 5.761], [-9.692, 1.36, 5.778], [-3.834, 0.003, 5.801], [-5.784, 1.361, 5.779], [-7.738, 4.119, 7.652], [-3.829, 4.083, 7.713], [-11.647, 4.084, 7.714], [-5.788, 2.77, 7.676], [-9.688, 2.771, 7.674], [-15.476, 4.11, 7.864], [-1.899, 2.696, 7.844], [-13.577, 2.696, 7.845], [-7.737, 5.579, 9.504], [-3.857, 5.49, 9.602], [-11.618, 5.491, 9.602], [-5.772, 1.398, 9.584], [-9.703, 1.397, 9.58], [0.001, 5.39, 9.903], [-1.925, 1.328, 9.826], [-13.55, 1.327, 9.828], [-7.737, 4.128, 11.304], [-5.801, 2.857, 11.437], [-9.674, 2.857, 11.431], [-3.859, 4.175, 11.531], [-11.616, 4.175, 11.532], [0.002, 3.799, 11.783], [-2.103, 2.626, 11.845], [-13.37, 2.625, 11.849], [-6.038, 1.449, 13.267], [-7.737, 5.379, 13.22], [-9.448, 1.437, 13.253], [-4.218, 5.498, 13.42], [-11.268, 5.488, 13.429], [0.012, 3.859, 14.091], [-12.532, 1.967, 14.094], [-2.936, 1.966, 14.088], [-6.181, 1.988, 14.913], [-9.301, 1.985, 14.894], [0.008, 2.166, 14.978], [-7.74, 4.718, 14.936], [-14.086, 4.672, 15.044], [-1.368, 4.675, 15.038], [-4.647, 4.728, 15.03], [-10.828, 4.731, 15.047], [-4.48, 2.88, 15.919], [-10.985, 2.866, 15.929], [-2.939, 5.623, 15.933], [-12.523, 5.641, 15.942], [-15.469, 0.469, 16.005], [-7.761, 3.008, 15.988], [-13.761, 2.822, 16.087], [-1.706, 2.818, 16.076], [-9.262, 5.624, 16.212], [-6.217, 5.626, 16.215], [-9.33, 3.67, 17.333], [-6.145, 3.672, 17.321], [-10.885, 1.186, 17.273], [-4.569, 1.165, 17.227], [-12.379, 3.876, 17.436], [-3.097, 3.877, 17.443], [-1.574, 1.097, 17.37], [-13.88, 1.083, 17.377], [-7.775, 1.272, 17.305], [0.006, 3.658, 17.507], [-15.462, 1.827, 18.727], [-14.021, 4.834, 18.626], [-3.142, 1.886, 18.672], [-1.458, 4.841, 18.609], [-6.176, 1.844, 18.624], [-4.721, 4.865, 18.486], [-9.316, 1.842, 18.731], [-7.735, 4.786, 18.46], [-12.35, 1.888, 18.727], [-10.769, 4.836, 18.482], [-13.914, 2.95, 19.832], [-12.353, 5.4, 19.932], [-1.558, 2.931, 19.799], [-0.005, 5.291, 20.115], [-4.696, 2.995, 19.71], [-3.11, 5.425, 19.924], [-7.733, 2.952, 19.756], [-6.226, 5.41, 19.954], [-10.82, 3.017, 19.756], [-9.279, 5.371, 19.954], [-1.525, 1.012, 21.05], [-15.491, 3.463, 21.289], [-4.636, 1.07, 20.998], [-3.177, 3.489, 21.16], [-7.771, 1.022, 20.995], [-6.178, 3.531, 21.212], [-10.831, 1.046, 21.019], [-9.306, 3.519, 21.23], [-13.936, 0.978, 21.047], [-12.335, 3.507, 21.267], [0.02, 1.478, 22.554], [-13.882, 4.615, 22.365], [-3.071, 1.652, 22.466], [-1.615, 4.573, 22.348], [-6.214, 1.583, 22.437], [-4.636, 4.692, 22.263], [-9.296, 1.594, 22.482], [-7.752, 4.644, 22.308], [-12.388, 1.579, 22.501], [-10.82, 4.692, 22.309], [-3.138, 5.265, 23.793], [-1.456, 2.676, 23.6], [-6.169, 5.238, 23.732], [-4.696, 2.726, 23.479], [-9.303, 5.268, 23.8], [-7.733, 2.705, 23.557], [-12.317, 5.298, 23.869], [-10.836, 2.739, 23.516], [-15.464, 5.185, 23.8], [-13.957, 2.679, 23.574]]}}], "notes_on_the_results": {"notes": ["at this strain the contact's ideal crystal is unstable, and distorts in the cell as it does in the bulk; the interface energy is rough, since a thin film needn't distort just as that bulk does, and each 0.03 eV an atom between them is worth about 0.3 J/m², or 54% of the interface energy", "in 1 of its 2 cells the two crystals have mixed, so the interface isn't abrupt: the barrier there is that of the mixed layer found, and not of the contact's own crystal and face, and the interface energy includes the heat of that reaction, as far as this thin cell and short search let it go", "the search could add or remove atoms at the chemical potentials given, as if from a reservoir, and the interface energy includes what that gained; had the two crystals been their only source, with pure elements left over, the same cells would give 1.54 J/m², or less if those elements reacted in turn"]}, "run_times": ["structure search with the learned potential PET-MAD, 6 runs (105 to 260 atoms): 567 to 1,315 s each on 16 vCPUs (AMD EPYC).", "r²SCAN relaxation in our DFT code, 2 runs (105 to 219 atoms): 170 to 734 s each on 16 vCPUs (AMD EPYC).", "r²SCAN single point in our DFT code (105 atoms): 290 s on 16 vCPUs (AMD EPYC).", "r²SCAN single point in our DFT code (219 atoms): 281 s on 16 vCPUs (AMD EPYC).", "relaxation of the strained bulk contact with the learned potential PET-MAD, 2 runs (2 atoms): 18 to 20 s each on 4 vCPUs (AMD EPYC).", "relaxations of a shaken bulk supercell with the learned potential PET-MAD, 2 runs (36 to 80 atoms): 25 to 63 s each on 16 vCPUs (AMD EPYC, Intel Xeon).", "r²SCAN relaxation of a bulk supercell of the contact in our DFT code, 2 runs (36 to 80 atoms): 156 to 463 s each on 16 vCPUs (AMD EPYC, Intel Xeon).", "r²SCAN single point of a bulk supercell of the contact in our DFT code, 4 runs (36 to 80 atoms): 90 to 315 s each on 16 vCPUs (Intel Xeon).", "r²SCAN single points of the bulk references in our DFT code (2 atoms): 4 s on 16 vCPUs (AMD EPYC)."]}